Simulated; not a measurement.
{"property": "core-level binding energies and their shifts (XPS)", "surface": "bare C54-TiSi₂(001)", "species": "Pt(MeCp)Me3 (trimethyl(methylcyclopentadienyl)platinum), adsorbed whole. 6 of its C are each bonded to 1 Ti of the surface; its Pt is bonded to 2 Si of the surface; 2 of its H are each bonded to 1 Ti of the surface. Within the adsorbate 4 Pt–C bonds opened.", "structure_from": "r²SCAN+rVV10 in our DFT code relaxed it, after a search with a learned potential. It's the lowest structure found in which the adsorbate stays whole, but the search also met a lower product of a reaction. In that functional it lies at -3.00 eV from the clean slab and the free adsorbate.", "series": ["Core levels after adsorption of Pt(MeCp)Me3 on bare silicides and aluminides, changing the compound"], "slab": "The slab was cut from the bulk crystal, with 4 atomic layers. The lowest 2 are held at the bulk's places. Here its cell has 32 Ti, 64 Si, Pt, 9 C and 16 H in all, on 1.57 nm², which makes 0.64 of the added species per nm². This four-layer slab takes a slight (2×1) distortion, which is calculated and not a measured one. The clean face is metastable, as a rearranged form of a slab of 96 atoms lies about 1.1 eV lower in r²SCAN+rVV10.", "definition": "A binding energy is the energy that takes one electron out of that atom's core shell, with the other electrons relaxed and the nuclei held, as in the main line of an X-ray photoelectron spectrum (XPS). It counts from the Fermi level. For a shift from a gas, the clean face's work function is added. A shift is this line less the other, so that a positive one is a higher binding energy. Its initial-state part is the change in the depth of the shell's Kohn–Sham level without a hole, and its final-state part is the rest, which is negative where the hole is better screened. Satellites, multiplets and vibrations are left out.", "method": "Plane-wave PAW DFT in VASP 6.6.1, in r²SCAN, RPBE and PBEsol, all on that one structure, with a cutoff of 450 eV, real-space projectors, Gaussian smearing of 0.15 eV, a Γ-centred 3×3 mesh, and the Coulomb kernel cut off across the vacuum. The PAW files are Ti_sv, Si_GW, Pt, C and H. Each energy is the difference of two self-consistent total energies, with and without the hole (ΔSCF). The hole is spherical and has no spin, and the rest of the core is frozen. The runs have no spin. The electron goes to the Fermi level. Our own classical correction, for a charge and its mirror image with the calculated dipole, takes out the repulsion of the hole's periodic images. Charges are Bader's, from critic2, and count the hole's own. They're only a rough guide to a shift, since a hole makes its atom's basin swell, and the border between two atoms of one element moves easily. So a species' gain of Bader electrons overstates what the hole draws from the slab, most of all where its atom is bonded to the surface. A bond here is a distance within about 0.4 Å of the sum of two covalent radii.", "scale": "The calculation gives only differences, so each functional is made to match one measured line of each element, which no shift depends on: Pt 4f7/2 at 71.07 eV from the Fermi level in platinum (as given by NIST Technical Note 1289); C 1s at 290.84 eV in CH4 gas (as given by Wang and Chong, 2025); Ti 2p3/2 at 453.8 eV from the Fermi level in titanium (as given by the X-Ray Data Booklet); Si 2p3/2 at 107.1 eV in SiH4 gas (our estimate from the 107.3 eV that Ozaki et al., 2016 give for Si 2p, which we take for the doublet's centre).", "known_errors": "Our lab check was on faces of metals, clean and with atoms or small molecules. r²SCAN missed 19 measured shifts of the substrate's own top atoms by 0.07 eV on average, or 20% of their mean size (RPBE by 0.06 eV and PBEsol by 0.06 eV), and by 0.1 at most, and had the right sign in 15 of the 15 of 0.2 eV or more. It missed 34 binding energies by 0.20 eV on average, or 0.05% (RPBE by 0.26 eV and PBEsol by 0.27 eV), and by 0.7 at most. In a change of those from one species or surface to another it missed by 0.29 eV, or 23% of the changes' mean size. That met our own marks. It had no case like this one, with such a species on this sort of substrate, so these values' errors may be larger. A transition metal's own line in a compound is less sure: r²SCAN missed 6 measured shifts of Ti, Cr, Fe and Co between gases by 0.45 eV on average, or 18% (HSE06 by 0.30 eV). The scale of Pt and Ti is set in a metallic crystal, and carries over to other materials less well. On such scales r²SCAN's binding energies of gases were off from measurements by -0.1 to +0.1 eV for Sn, -1.2 to -0.3 eV for Ti, -1.1 to -0.3 eV for Cr, +0.3 to +0.4 eV for Fe and +0.2 to +0.9 eV for Co (at most 0.3%), and no other element was tested. A distance between such a line and another element's has that error too, and shifts between like compounds should be surer. On the molecules by which we chose the PAW files, r²SCAN's shifts differed on average from those of all-electron PySCF, whose whole core relaxes, by 0.03 eV for Pt (2%; 3 molecules; 0.05 eV in the final-state part alone), 0.05 eV for C (1%; 10 molecules; 0.03 eV in the final-state part alone), 0.09 eV for Ti (3%; 3 molecules; 0.10 eV in the final-state part alone) and 0.18 eV for Si (7%; 6 molecules; 0.11 eV in the final-state part alone). In tests on Al, Cu or Ru, a line moved by 0.02 eV on average and 0.07 at most with the holes twice as far apart, at the same coverage (6 holes, in PBEsol); by 0.01 eV on average and 0.02 at most with a finer k-mesh (6 holes, in PBEsol); by 0.04 eV on average and 0.14 at most with a cutoff of 600 eV and exact projectors (6 holes, in r²SCAN). At the top of a tall species the holes' distance moved one by 0.11 eV. No thicker slab of a metal was tested. No shift of a surface species from a free molecule was checked against measurements, and such a one also has the error of the face's vacuum level. The lines are for this coverage, and include the field of the species in the other cells. In three PBEsol tests outside metals, a quarter of the coverage moved a line by 0.14 to 0.37 eV, or 14 to 27% of the species' change to the vacuum level. A line also depends on its structure: bonds 0.02 Å shorter moved one molecule's Hf 4f by 0.22 eV.", "doubts_on_the_structure": ["It counts as whole, but has 4 Pt–C bonds stretched by over 18%, and so has gone part of the way to a reaction."], "substrate": {"about": "Its own lines are of a hole in a supercell of 108 atoms of the bulk crystal, at the slab's calculated lattice. The scales' crystals have lattices of their own, so even a pure metal's line can differ a little from the one that sets its scale.", "binding_energy_eV": {"Ti 2p3/2": {"r²SCAN": 453.35, "RPBE": 453.39, "PBEsol": 453.36}, "Si 2p3/2": {"r²SCAN": 98.97, "RPBE": 99.08, "PBEsol": 99.16}}, "clean_face's_work_function_eV": {"r²SCAN": 3.76, "RPBE": 3.66, "PBEsol": 3.84}, "work_function_with_the_species_in_r²SCAN_eV": 3.64}, "lines": [{"line": "Pt 4f7/2", "atom": "Pt1", "which_is": "Pt in Pt(MeCp)Me3, bonded to 4 C, and to 2 Si of the surface", "atoms_like_it_with_itself": 1, "bond_lengths_ang": {"C": [2.1, 2.17, 2.18, 2.28], "surface Si": [2.41, 2.42]}, "height_over_the_clean_face's_outermost_heavy_atom_ang": 2.0, "binding_energy_eV": {"r²SCAN": 73.17, "RPBE": 72.97, "PBEsol": 72.87}, "shifts": [{"from": "free Pt(MeCp)Me3's Pt bonded to 8 C", "eV": {"r²SCAN": -2.06, "RPBE": -2.1, "PBEsol": -2.0}, "initial-state_part_in_r²SCAN_eV": 0.59, "final-state_part_in_r²SCAN_eV": -2.65}], "in_r²SCAN": {"bader_charge_without_and_with_the_hole_e": [-0.28, -0.34], "species'_gain_of_bader_electrons_with_the_hole": 0.96, "correction_for_the_hole's_images_already_included_eV": 0.0}}, {"line": "C 1s", "atom": "C2", "which_is": "C in Pt(MeCp)Me3, bonded to 3 H and Pt, and to Ti of the surface", "atoms_like_it_with_itself": 1, "bond_lengths_ang": {"H": [1.09, 1.11, 1.12], "Pt": [2.1], "surface Ti": [2.23]}, "height_over_the_clean_face's_outermost_heavy_atom_ang": 2.2, "binding_energy_eV": {"r²SCAN": 284.38, "RPBE": 284.4, "PBEsol": 284.47}, "shifts": [{"from": "free Pt(MeCp)Me3's C bonded to 3 H and Pt", "eV": {"r²SCAN": -1.1, "RPBE": -1.17, "PBEsol": -1.04}, "initial-state_part_in_r²SCAN_eV": 1.28, "final-state_part_in_r²SCAN_eV": -2.38}], "in_r²SCAN": {"bader_charge_without_and_with_the_hole_e": [-0.29, -1.14], "species'_gain_of_bader_electrons_with_the_hole": 0.69, "correction_for_the_hole's_images_already_included_eV": 0.0}}, {"line": "C 1s", "atom": "C3", "which_is": "C in Pt(MeCp)Me3, bonded to H and 2 C, and to Ti of the surface", "atoms_like_it_with_itself": 3, "bond_lengths_ang": {"H": [1.08], "C": [1.39, 1.43], "surface Ti": [2.45]}, "height_over_the_clean_face's_outermost_heavy_atom_ang": 2.4, "binding_energy_eV": {"r²SCAN": 284.41, "RPBE": 284.39, "PBEsol": 284.49}, "shifts": [{"from": "free Pt(MeCp)Me3's C bonded to H, 2 C and Pt (the mean of 3 such atoms, at 290.16 eV in r²SCAN, which lie from 290.01 to 290.27)", "eV": {"r²SCAN": -1.99, "RPBE": -2.04, "PBEsol": -1.94}, "initial-state_part_in_r²SCAN_eV": 0.3, "final-state_part_in_r²SCAN_eV": -2.29}], "in_r²SCAN": {"bader_charge_without_and_with_the_hole_e": [-0.2, -1.3], "species'_gain_of_bader_electrons_with_the_hole": 0.79, "range_of_the_like_atoms'_initial-state_shifts_from_this_one_eV": [-0.16, 0.06], "correction_for_the_hole's_images_already_included_eV": 0.0}}, {"line": "C 1s", "atom": "C4", "which_is": "C in Pt(MeCp)Me3, bonded to 3 C, and to Ti of the surface", "atoms_like_it_with_itself": 1, "bond_lengths_ang": {"C": [1.4, 1.47, 1.49], "surface Ti": [2.52]}, "height_over_the_clean_face's_outermost_heavy_atom_ang": 2.6, "binding_energy_eV": {"r²SCAN": 284.33, "RPBE": 284.3, "PBEsol": 284.48}, "shifts": [{"from": "free Pt(MeCp)Me3's C bonded to 3 C and Pt", "eV": {"r²SCAN": -2.44, "RPBE": -2.49, "PBEsol": -2.35}, "initial-state_part_in_r²SCAN_eV": 0.2, "final-state_part_in_r²SCAN_eV": -2.64}], "in_r²SCAN": {"bader_charge_without_and_with_the_hole_e": [-0.15, -1.23], "species'_gain_of_bader_electrons_with_the_hole": 0.88, "correction_for_the_hole's_images_already_included_eV": 0.0}}, {"line": "C 1s", "atom": "C5", "which_is": "C in Pt(MeCp)Me3, bonded to H, 2 C and Pt, and to Ti of the surface", "atoms_like_it_with_itself": 1, "bond_lengths_ang": {"H": [1.09], "C": [1.46, 1.47], "Pt": [2.28], "surface Ti": [2.52]}, "height_over_the_clean_face's_outermost_heavy_atom_ang": 2.8, "binding_energy_eV": {"r²SCAN": 284.43, "RPBE": 284.44, "PBEsol": 284.57}, "shifts": [{"from": "free Pt(MeCp)Me3's C bonded to H, 2 C and Pt (the one at 289.97 eV in r²SCAN, 1.43, 1.43 and 2.33 Å from its heavy neighbours)", "eV": {"r²SCAN": -1.78, "RPBE": -1.81, "PBEsol": -1.68}, "initial-state_part_in_r²SCAN_eV": 0.42, "final-state_part_in_r²SCAN_eV": -2.2}], "in_r²SCAN": {"bader_charge_without_and_with_the_hole_e": [-0.18, -1.17], "species'_gain_of_bader_electrons_with_the_hole": 0.81, "correction_for_the_hole's_images_already_included_eV": -0.01}}, {"line": "C 1s", "atom": "C6", "which_is": "C in Pt(MeCp)Me3, bonded to 3 H and Pt", "atoms_like_it_with_itself": 2, "bond_lengths_ang": {"H": [1.08, 1.09, 1.09], "Pt": [2.18]}, "height_over_the_clean_face's_outermost_heavy_atom_ang": 3.5, "binding_energy_eV": {"r²SCAN": 283.21, "RPBE": 283.28, "PBEsol": 283.36}, "shifts": [{"from": "free Pt(MeCp)Me3's C bonded to 3 H and Pt", "eV": {"r²SCAN": -2.32, "RPBE": -2.33, "PBEsol": -2.19}, "initial-state_part_in_r²SCAN_eV": -0.11, "final-state_part_in_r²SCAN_eV": -2.21}], "in_r²SCAN": {"bader_charge_without_and_with_the_hole_e": [-0.15, -1.08], "species'_gain_of_bader_electrons_with_the_hole": 0.87, "range_of_the_like_atoms'_initial-state_shifts_from_this_one_eV": [0.0, 0.07], "correction_for_the_hole's_images_already_included_eV": -0.03}}, {"line": "C 1s", "atom": "C7", "which_is": "C in Pt(MeCp)Me3, bonded to 3 H and C", "atoms_like_it_with_itself": 1, "bond_lengths_ang": {"H": [1.09, 1.09, 1.1], "C": [1.49]}, "height_over_the_clean_face's_outermost_heavy_atom_ang": 3.0, "binding_energy_eV": {"r²SCAN": 285.18, "RPBE": 285.14, "PBEsol": 285.12}, "shifts": [{"from": "free Pt(MeCp)Me3's C bonded to 3 H and C", "eV": {"r²SCAN": -1.87, "RPBE": -1.93, "PBEsol": -1.84}, "initial-state_part_in_r²SCAN_eV": 0.25, "final-state_part_in_r²SCAN_eV": -2.12}], "in_r²SCAN": {"bader_charge_without_and_with_the_hole_e": [0.02, -1.17], "species'_gain_of_bader_electrons_with_the_hole": 0.61, "correction_for_the_hole's_images_already_included_eV": -0.02}}, {"line": "Ti 2p3/2", "atom": "Ti8", "which_is": "surface Ti bonded to 6 Si, and to 5 C of the species", "atoms_like_it_with_itself": 1, "bond_lengths_ang": {"Si": [2.67, 2.73, 2.82, 2.83, 2.86, 2.89], "species C": [2.42, 2.45, 2.48, 2.52, 2.52]}, "height_over_the_clean_face's_outermost_heavy_atom_ang": 0.5, "binding_energy_eV": {"r²SCAN": 454.25, "RPBE": 454.25, "PBEsol": 454.25}, "shifts": [{"from": "the substrate's own line", "eV": {"r²SCAN": 0.89, "RPBE": 0.86, "PBEsol": 0.89}, "initial-state_part_in_r²SCAN_eV": 1.35, "final-state_part_in_r²SCAN_eV": -0.46}], "in_r²SCAN": {"bader_charge_without_and_with_the_hole_e": [1.39, 0.99], "correction_for_the_hole's_images_already_included_eV": 0.0}}, {"line": "Si 2p3/2", "atom": "Si9", "which_is": "surface Si bonded to 2 Si and 3 Ti, and to Pt of the species", "atoms_like_it_with_itself": 2, "bond_lengths_ang": {"Si": [2.53, 2.59], "Ti": [2.63, 2.66, 2.87], "species Pt": [2.41]}, "height_over_the_clean_face's_outermost_heavy_atom_ang": 0.2, "binding_energy_eV": {"r²SCAN": 99.21, "RPBE": 99.3, "PBEsol": 99.41}, "shifts": [{"from": "the substrate's own line", "eV": {"r²SCAN": 0.23, "RPBE": 0.22, "PBEsol": 0.25}, "initial-state_part_in_r²SCAN_eV": 0.26, "final-state_part_in_r²SCAN_eV": -0.03}], "in_r²SCAN": {"bader_charge_without_and_with_the_hole_e": [-0.11, -0.78], "range_of_the_like_atoms'_initial-state_shifts_from_this_one_eV": [0.0, 0.11], "correction_for_the_hole's_images_already_included_eV": 0.0}}, {"line": "Ti 2p3/2", "atom": "Ti10", "which_is": "surface Ti bonded to 2 H and 8 Si, and to C of the species", "atoms_like_it_with_itself": 1, "bond_lengths_ang": {"H": [2.11, 2.13], "Si": "2.54 to 2.95", "species C": [2.23]}, "height_over_the_clean_face's_outermost_heavy_atom_ang": 0.0, "binding_energy_eV": {"r²SCAN": 454.02, "RPBE": 454.01, "PBEsol": 453.99}, "shifts": [{"from": "the substrate's own line", "eV": {"r²SCAN": 0.67, "RPBE": 0.62, "PBEsol": 0.63}, "initial-state_part_in_r²SCAN_eV": 1.02, "final-state_part_in_r²SCAN_eV": -0.35}], "in_r²SCAN": {"bader_charge_without_and_with_the_hole_e": [1.34, 0.93], "correction_for_the_hole's_images_already_included_eV": 0.0}}], "agreement_of_the_functionals": {"shifts_whose_sign_they_agree_on": 10, "shifts_whose_sign_they_disagree_on": 0, "their_mean_span": "0.09 eV, or 6% of the shifts' mean size"}, "clean_face's_top_atoms'_binding_energies_in_r²SCAN_eV": ["Si bonded to 2 Si and 4 Ti, 0.1 Å deep: 99.04", "Ti bonded to 8 Si, 0.1 Å deep: 453.74", "Ti bonded to 10 Si, 2.2 Å deep: 453.35", "Ti bonded to 10 Si, 2.1 Å deep: 453.68", "Si bonded to 2 Si and 5 Ti, 2.2 Å deep: 99.11"], "structure": {"about": "In Å, with z along the outward normal. The atoms with lines are numbered, and the rest of the species and the slab's nearest atoms follow.", "cell_ang": [[12.547, 0.0, 0.0], [-1.763, 12.492, 0.0], [0.0, 0.0, 21.0]], "atoms": ["Pt1 0.00 0.00 0.00", "C2 -0.59 -2.00 0.26", "C3 0.27 4.32 0.50", "C4 1.87 2.67 0.67", "C5 0.55 2.04 0.85", "C6 1.32 -0.73 1.57", "C7 3.18 2.08 1.08", "Ti8 0.63 2.95 -1.50", "Si9 1.66 -0.08 -1.74", "Ti10 -0.41 -2.06 -1.96", "C 1.67 4.04 0.47", "C -0.41 3.13 0.68", "H 0.45 1.49 1.79", "H 3.37 1.10 0.64", "H 3.19 1.95 2.17", "H 4.01 2.74 0.82", "H 2.46 4.78 0.49", "H -0.16 5.31 0.50", "H -1.47 3.03 0.84", "H 1.80 -1.66 1.26", "H 0.71 -0.92 2.45", "H 2.09 -0.01 1.82", "H 0.18 -2.75 -0.04", "H -1.57 -2.25 -0.21", "H -0.76 -2.18 1.31", "C -1.70 0.21 1.33", "H -2.09 1.23 1.35", "H -2.51 -0.45 1.01", "H -1.39 -0.07 2.34", "Si -1.42 0.59 -1.87", "Si 2.51 -2.45 -2.03", "Si 0.09 -3.30 -4.12", "Si -0.84 -0.62 -4.04", "Si -0.36 5.37 -2.04", "Si 3.22 1.97 -2.08", "Si 2.25 5.05 -2.10", "Ti 1.84 -1.18 -4.13", "Ti 4.28 -0.40 -2.07", "Si -3.20 -1.27 -2.09", "Si 0.98 1.41 -3.92", "Si 0.47 -4.66 -2.01", "Si -2.08 -4.30 -2.09", "Si 0.08 3.98 -4.07", "Si -2.17 3.26 -2.00", "Ti -2.62 -2.78 -4.10", "Si 3.63 0.89 -4.18", "Ti 2.77 3.51 -4.09", "Ti 4.95 4.33 -2.07", "Si 5.79 1.91 -2.03"]}, "run_times": ["the ground state of a slab in VASP, in PBEsol and then RPBE and then r²SCAN (122 atoms): 4,120 s on 16 vCPUs (AMD EPYC).", "a core hole of a slab in VASP, in PBEsol and then RPBE and then r²SCAN, 10 runs (122 atoms): 2,433 to 5,502 s each on 16 vCPUs (AMD EPYC, Intel Xeon)."]}